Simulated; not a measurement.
{"formula": "LaIn3", "space_group": "Pm-3m", "property": "relaxed structure and ground state", "method": {"name": "SCAN", "program": "VASP 6.6.1", "in_general": "The crystal is relaxed with density functional theory in VASP, a plane-wave PAW code, using SCAN, a meta-GGA functional, with spin. DFT starts from a learned potential's guess (PET-MAD or PET-OMat) where that lies near the starting structure, and from the starting structure too where the guess goes far. A few collinear magnetic orders are tried wherever a moment survives, and the relaxation keeps the starting symmetry unless such an order lowers it. All this is at 0 K, for perfectly ordered crystals, without zero-point energy, spin–orbit coupling, a Hubbard U or long-range dispersion forces. VASP gives the energies, forces and stresses, and our own optimiser moves the atoms and the cell, with the stress corrected for the finite cutoff."}, "structure": {"cell": {"a": 4.753}, "sites": [["La", "1a", 0, 0, 0], ["In", "3c", 0, 0.5, 0.5]], "relaxed_in": "SCAN", "starting_structure": "a calculated one from the Materials Project", "before_relaxation": {"space_group": "Pm-3m", "cell": {"a": 4.774}, "sites": [["La", "1a", 0, 0, 0], ["In", "3c", 0, 0.5, 0.5]]}}, "values": {"volume_Å3_per_atom": 26.84, "density_g_per_cm3": 7.48, "formation_energy_eV_per_atom": -0.633, "band_gap_eV": 0.0, "magnetic_order": "none"}, "notes_on_the_results": {"notes": ["Relaxed LaIn₃: space group Pm-3m, 4 atoms in the primitive cell, 26.84 Å³ per atom, 7.48 g/cm³", "Neighbours: La has 12 In at 3.36 Å [cuboctahedron]. In has 4 La at 3.36 Å and 8 In at 3.36 Å [cuboctahedron].", "Formation energy: −0.633 eV per atom, from double hcp La (space group P6_3/mmc) and tetragonal In (space group I4/mmm).", "Magnetism: no moments survive from a start with parallel spins.", "Band gap (SCAN): none, so it is a metal. The density of states at the Fermi level, averaged over about 0.1 eV, is 0.49 per eV per atom."]}, "run_times": {"this_calculation": ["VASP, SCAN single point (4 atoms, 54 k-points, spin-polarised, light settings): 58 s on 4 vCPUs (AMD EPYC).", "The learned potential PET-OMat, finite-difference Hessian to precondition DFT's relaxation, 2 runs (4 atoms): 6 to 7 s each on 4 vCPUs (Intel Xeon).", "VASP, SCAN relaxation (4 atoms, 256 k-points, 3 steps): 2.8 min on 4 vCPUs (AMD EPYC).", "VASP, SCAN relaxation (4 atoms, 11×11×11 k-mesh, 3 steps): 4.1 min on 16 vCPUs (AMD EPYC).", "VASP, SCAN single point with band energies (4 atoms, 500 k-points, bands at 72 k-points): 3.2 min on 4 vCPUs (AMD EPYC).", "Together these used 95 vCPU-minutes."]}}